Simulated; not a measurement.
{"formula": "TlBr", "space_group": "Pm-3m", "property": "the elastic constants, and the bulk, shear and Young's moduli", "method": {"name": "small strains, starting from the crystal as relaxed in BLYP", "program": "our DFT code", "run_in": "BLYP", "as_run": ["Our DFT code strained the relaxed crystal, in BLYP."], "in_general": "The cell is strained slightly along each independent direction, its atoms are relaxed, and the elastic constants are read from the stresses, in the ground state's own method and magnetic order. The moduli are Hill's means for a dense polycrystal at 0 K. They say how a perfect crystal gives at first, and nothing of when it yields or breaks. Our DFT code, VASP or ABINIT gives the forces and stresses, and our own scripts fit the constants to them. Outside our DFT code they also relax the atoms, and they correct VASP's stress for its cutoff."}, "notes": ["Our DFT code strained the relaxed crystal, in BLYP."], "caution": "Some of these results are doubtful; see the notes after them.", "values": {"bulk_modulus_in_GPa": 16, "shear_modulus_in_GPa": 4, "Young's_modulus_in_GPa": 11}, "structure": {"cell": {"a": 4.189}, "sites": [["Tl", "1a", 0, 0, 0], ["Br", "1b", 0.5, 0.5, 0.5]], "relaxed_in": "BLYP", "starting_structure": "a measured one from the Crystallography Open Database"}, "notes_on_the_results": {"notes": ["Elastic constants in GPa (atoms relaxed under strains of about 1%): C₁₁ = 31.0, C₁₂ = 7.9, C₄₄ = 1.5.", "A polycrystal, by Hill's mean: bulk modulus 15.6 GPa, shear modulus 4.0 GPa, Young's modulus 11.0 GPa, Poisson's ratio 0.38. The crystal is so anisotropic that the mean is only a rough guide, since Reuss's and Voigt's bounds put the shear modulus between 2.4 and 5.6 GPa."]}, "run_times": {"this_calculation": ["Our DFT code, BLYP relaxation in a fixed cell for the elastic constants, 2 runs (2 atoms, 256 k-points, 1 step): 1 s each on 4 vCPUs (Intel Xeon)."]}}